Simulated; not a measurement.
{"formula": "V3Ga", "space_group": "Fm-3m", "property": "band gap and magnetic moments under pressure", "method": {"name": "r²SCAN, from cells of slightly less and more volume with the shape and atoms relaxed, at 0 K", "program": "dft", "known_error": "In our tests of r²SCAN on nine mostly stiff crystals without moments, the gap's dE/d ln V was on average 1.0 eV from the measured one and its dE/dP 7 meV per GPa, though a soft crystal's error per GPa can be many times that, and those tests say nothing of a magnet's slopes."}, "notes": ["The remaining notes are on the crystal's structure and ground state.", "r²SCAN can choose the wrong magnetic order, or give one to a crystal that really has none."], "caution": "The crystal's structure or ground state is in some doubt; see the notes after the results.", "values": {"gap_slope_with_pressure_meV_per_GPa": -9.5, "gap_slope_with_log_volume_eV": 1.45, "least_direct_gap_slope_with_log_volume_eV": 1.47, "log_moment_slope_with_log_volume": 1.37, "hydrostatic_bulk_modulus_GPa": 152}, "structure": {"cell": {"a": 6.066}, "sites": [["V", "4a", 0, 0, 0], ["V", "8c", 0.25, 0.25, 0.25], ["Ga", "4b", 0.5, 0.5, 0.5]], "relaxed_in": "r²SCAN", "starting_structure": "a calculated one from the Open Quantum Materials Database"}, "ground_state": {"method": "r²SCAN", "program": "dft", "energy_above_hull_meV_per_atom": 0, "band_gap_eV": 0.28, "magnetic_order": "antiferromagnetic"}, "notes_on_the_results": {"notes": ["With 1% less and more volume (steps of 0.01 in ln V), and the shape and atoms relaxed, in the same magnetic order, the pressure changes by +1.55 and −1.48 GPa, which is a bulk modulus of 152 GPa.", "The r²SCAN gap changes by −15 meV when squeezed and by +14 meV when stretched, so dE/d ln V is 1.45 eV and dE/dP is −9.5 meV per GPa.", "The gap stays direct, so the least direct gap has nearly the same slope.", "The integral of the spin density's size, which is 1.21 μB per atom, changes by −1.38% when squeezed and by +1.36% when stretched, so d ln m/d ln V is 1.37.", "The remaining notes are on the crystal's structure and ground state.", "Calculated moments can open a gap as narrow as this crystal's in one that is really a metal, as r²SCAN's do in TaSe₂, though a real gap may also be wider."]}, "run_times": {"this_property": ["r²SCAN relaxation in a fixed cell, 3 runs (4 atoms, 9×9×9 k-mesh, spin-polarised, 1 step): 5 s each on 4 vCPUs (AMD EPYC), summing to 15 s.", "r²SCAN single point with band energies, 3 runs (4 atoms, 9×9×9 k-mesh, bands at 86 k-points, spin-polarised): 6 s each on 4 vCPUs (AMD EPYC), summing to 18 s.", "Together these used 2.2 vCPU-minutes."]}}